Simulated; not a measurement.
{"formula": "Na3In3GeO8", "space_group": "R-3m", "property": "relaxed structure and formation energy", "method": {"name": "r²SCAN", "program": "dft", "known_error": "On oxides and halides in our tests, it missed measured formation enthalpies by 0.07 eV per atom and volumes by 1% on average. Its competing phases and elements may have used any of our builds. Put on one zero, their energies agreed within 0.13 meV per atom in nine of ten, but about one magnetic run in fifty ended in another state."}, "notes": ["A learned potential took the relaxation's first steps, and DFT finished it. No distortion of lower symmetry was looked for, except any that an order of spins or orbitals brings, so the crystal may be unstable against one.", "The hull is built from a list of measured and predicted phases of these elements, in the same method. Most of those were relaxed by a learned potential and then loosely by DFT, which in a few left the potential's cell as it was.", "A label such as O1 counts that element's sites, in the structure's order.", "The formation energy is relative to bcc Na, tetragonal In, diamond Ge and O₂ molecules.", "Our list of phases has no other structure of this formula, so none was compared.", "The gap in r²SCAN is typically 20 to 30% too narrow, by our tests."], "structure": {"cell": {"a": 6.32, "c": 16.417}, "sites": [["Na", "9d", 0.5, 0, 0.5], ["In", "9e", 0.5, 0, 0], ["Ge", "3a", 0, 0, 0], ["O", "6c", 0, 0, 0.2629], ["O", "18h", 0.1483, 0.8517, 0.0651]], "relaxed_in": "r²SCAN", "before_relaxation": {"source": "a calculated one from the Alexandria database", "space_group": "R-3m", "cell": {"a": 6.406, "c": 16.729}, "sites": [["Na", "9d", 0.5, 0, 0.5], ["In", "9e", 0.5, 0, 0], ["Ge", "3a", 0, 0, 0], ["O", "6c", 0, 0, 0.2631], ["O", "18h", 0.1485, 0.8515, 0.0651]]}}, "values": {"formation_energy_eV_per_atom": -1.867, "energy_above_hull_meV_per_atom": 34, "cohesive_energy_eV_per_atom": 4.34, "band_gap_eV": 2.77, "gap_is_direct": true, "least_direct_gap_eV": 2.77, "density_g_per_cm3": 5.39, "volume_Å3_per_atom": 12.62, "magnetic_order": "none", "dimensions_of_bonding": 3, "is_polar": false, "nearest_neighbours_Å": {"Ge–O": 1.94, "In–O": 2.16, "Na–O": 2.4}, "neighbours": {"Na": "6 O (4 at 2.40 and 2 at 2.41 Å) [NaO₆ octahedron, angles 72 to 108°]", "In": "6 O (2 at 2.16 and 4 at 2.21 Å) [InO₆ octahedron, angles 75 to 105°]", "Ge": "6 O at 1.94 Å [GeO₆ octahedron]", "O1": "3 In at 2.16 Å and 3 Na at 2.41 Å", "O2": "1 Ge at 1.94 Å, 2 In at 2.21 Å and 2 Na at 2.40 Å"}, "shortest_distances_of_other_pairs_Å": {"Na–Na": 3.16, "In–In": 3.16, "In–Ge": 3.16, "Na–In": 3.29, "Na–Ge": 3.29}, "lowest_mixture_of_other_formulas": [{"formula": "NaInO2", "space_group": "R-3m", "share_of_atoms": 0.533, "formation_energy_eV_per_atom": -1.88, "structure_is_from": "the Materials Project"}, {"formula": "NaInGeO4", "space_group": "Pnma", "share_of_atoms": 0.467, "formation_energy_eV_per_atom": -1.925, "structure_is_by_analogy": true}], "energy_above_that_mixture_meV_per_atom": 34}, "notes_on_the_results": {"notes": ["Through its 6 O, Na shares edges with 4 Na, 4 In and 2 Ge, and corners with 6 In. Through its 6 O, In shares edges with 4 Na, 4 In and 2 Ge, and corners with 6 Na. Through its 6 O, Ge shares edges with 6 Na and 6 In.", "No moments survive from a start with parallel spins.", "The band gap is direct, at Γ."]}, "run_times": {"relaxation_and_ground_state": ["The learned potential PET-MAD, first guess at the structure, which DFT may not use (15 atoms): 13 s on 4 vCPUs (AMD EPYC).", "r²SCAN single point, 2 runs (15 atoms): 18 s (6×6×6 k-mesh) and 22 s (4×4×4 k-mesh, spin-polarised) on 4 vCPUs (Intel Xeon).", "r²SCAN relaxation (15 atoms, 4×4×4 k-mesh, 5 steps): 11 s on 4 vCPUs (Intel Xeon).", "r²SCAN single point with band energies, 2 runs (15 atoms, 4×4×4 k-mesh): 11 s (bands at 3 k-points) and 18 s (bands at 50 k-points) on 4 vCPUs (Intel Xeon).", "Together these used 6.2 vCPU-minutes."]}}